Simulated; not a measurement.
{"formula": "CdBe4Te5", "space_group": "I-4m2", "property": "large polarons", "method": {"name": "r²SCAN+rVV10, by Fröhlich's model and Feynman's solution of it, from the band masses, the Born charges and the vibrations at Γ, with the response to a field in r²SCAN", "program": "dft", "known_error": "In our tests on six simple semiconductors and halides, the electrons' coupling lay within 20% of the value that follows from measurements in five (listed by Devreese, arXiv:cond-mat/0004497) and was half of it in CuCl (whose measured phonon we took from memory), and holes, edges of d or f bands and compounds of Pb, Bi or Po weren't tested."}, "notes": ["Spin–orbit coupling is left out. Where an edge is made of the levels of Te, other than s levels, it can change that carrier's mass severalfold, and the other values change with the mass.", "Masses are in electron masses, at the polar phonons' energy from each band edge, and α is the Fröhlich coupling. The model leaves out short-range forces, which can trap a carrier whatever its α.", "Here k is in the reciprocal vectors of the cell that is given.", "The remaining notes are on the crystal's structure and ground state.", "The gap in r²SCAN+rVV10 is typically 20 to 30% too narrow, by our tests.", "With spin–orbit coupling a gap in r²SCAN+rVV10 is usually too narrow, so it needn't be nearer the real one than the gap without."], "caution": "Some of these results are doubtful; see the notes after them.", "structure": {"cell": {"a": 4.074, "c": 29.612}, "sites": [["Cd", "2a", 0, 0, 0], ["Be", "4e", 0, 0, 0.2033], ["Be", "4e", 0, 0, 0.3905], ["Te", "2c", 0, 0.5, 0.25], ["Te", "4f", 0, 0.5, 0.0637], ["Te", "4f", 0, 0.5, 0.6565]], "relaxed_in": "r²SCAN+rVV10", "starting_structure": "a calculated one, made by putting other elements into a structure from the Materials Project or the Crystallography Open Database and relaxing it with the learned potential PET-OMat"}, "values": {"electron_frohlich_coupling": null, "electron_polaron_binding_meV": null, "electron_polaron_mass_m_e": null, "hole_frohlich_coupling": null, "hole_polaron_binding_meV": null, "hole_polaron_mass_m_e": null, "mean_longitudinal_polar_phonon_meV": null}, "ground_state": {"method": "r²SCAN+rVV10", "program": "dft", "energy_above_hull_meV_per_atom": 34, "magnetic_order": "none"}, "notes_on_the_results": {"notes": ["A polar vibration is so soft that the coupling depends on small errors in the forces. The lowest polar one lies at 40 cm⁻¹, and its kinetic energy is 61% Te and 37% Cd. Adding (2.5 meV)² to the square of each vibration's energy changes the coupling by more than our limit of 8%.", "ε∞ is 7.10 and ε₀ is 8.99, and 1/ε∞ − 1/ε₀, as a mean over directions, is 0.0296. The longitudinal polar modes that screen most lie between 5 and 60 meV. One mean stands for them only roughly. Of all this, only ε∞ counts as a value.", "Electrons, at Γ: the conductivity mass is 0.36, and α uses ⟨√m⟩² = 0.50. Summed over the polar modes, α is 0.45, and with a mean phonon of 34 meV the length √(ħ/2mω) is 15.0 Å. The polaron is bound by 15.1 meV, and its mass is 0.39. With the band's anisotropy, the coupling is taken to add to the polaron's mass as α = 0.55 would in a round band. By direction and band, the masses run from about 0.26 to 6.4 or more, so one mass stands for them only roughly. Another valley at the zone-boundary point k = (0.5, 0.5, 0), 0.11 eV further from the gap, is left out. None of these numbers for the electrons counts as a value, since they rest on that soft vibration.", "Holes, at Γ: the conductivity mass is 0.47, and α uses ⟨√m⟩² = 0.51, over 2 bands. Summed over the polar modes, α is 0.47, and with a mean phonon of 33 meV the length √(ħ/2mω) is 15.2 Å. The polaron is bound by 15.5 meV, and its mass is 0.52. By direction and band, the masses run from about 0.15 to 2.4 or more, so one mass stands for them only roughly. None of these numbers for the holes counts as a value, since they rest on that soft vibration."]}, "run_times": {"this_property": ["r²SCAN+rVV10 finite-difference Γ-point phonons with their ground state (10 atoms, 81 k-points): 66 s on 16 vCPUs (AMD EPYC).", "r²SCAN DFPT permittivity and Born charges with their ground state (10 atoms, 81 k-points, further k-points of its own for the field's response): 41 s on 16 vCPUs (AMD EPYC).", "r²SCAN+rVV10 single point with band energies, 4 runs (10 atoms, 49 k-points): from 8 s (bands at 4 k-points) to 16 s (bands at 49 k-points) on 4 vCPUs (AMD EPYC), summing to 42 s.", "Together these used 31 vCPU-minutes."]}}